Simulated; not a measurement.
{"formula": "Hf2BSb", "space_group": "P6_3/mmc", "property": "plasma frequency and Fermi velocity", "method": {"name": "r²SCAN", "program": "The DFT code and BoltzTraP2 26.3.1", "known_error": "In our tests on 28 metals, its plasma frequencies missed the measured ones by 13% in the median and were mostly too high, most of all in the magnets Fe and FeSn, at 1.7 and 2.6 times the measured."}, "notes": ["BoltzTraP2 interpolated the bands from 2016 irreducible k-points. The sums over the Fermi surface are at 300 K, without spin–orbit coupling. The plasma frequency is Drude's, unscreened. All electrons are taken to have one mean free path λ, which isn't calculated. Correlations that make electrons heavier are left out."], "structure": {"cell": {"a": 3.512, "c": 13.801}, "sites": [["Hf", "4f", "1/3", "2/3", 0.5907], ["B", "2a", 0, 0, 0], ["Sb", "2c", "1/3", "2/3", 0.25]], "relaxed_in": "r²SCAN", "starting_structure": "a calculated one from the Open Quantum Materials Database"}, "values": {"plasma_frequency_eV": 4.72, "rms_fermi_velocity_1e5_m_per_s": 6.0, "resistivity_times_mean_free_path_1e-16_ohm_m2": 14.0, "lowest_plasma_frequency_eV": 4.69, "highest_plasma_frequency_eV": 4.78, "resistivity_times_mean_free_path_along_best_axis_1e-16_ohm_m2": 11.8, "resistivity_times_mean_free_path_along_worst_axis_1e-16_ohm_m2": 15.5}, "ground_state": {"method": "r²SCAN", "program": "dft", "energy_above_hull_meV_per_atom": 69, "magnetic_order": "none"}, "notes_on_the_results": {"notes": ["The plasma frequency is 4.69 eV in the ab plane and 4.78 along c, with a root mean square of 4.72. On their own k-mesh, these sums have 0.44 states per eV and atom at the Fermi level.", "The resistivity times λ is 15.5 × 10⁻¹⁶ Ω m² in the ab plane and 11.8 along c, with a harmonic mean of 14.0."]}, "run_times": {"this_property": ["r²SCAN single point with band energies, 2 runs (8 atoms, 363 k-points): 9 s (bands at 63 k-points) and 14 s (bands at 120 k-points) on 4 vCPUs (AMD EPYC).", "r²SCAN single point with band energies, 7 runs (8 atoms, 363 k-points): from 12 s (bands at 280 k-points) to 31 s (bands at 2,016 k-points) on 16 vCPUs (AMD EPYC), summing to 1.9 min.", "BoltzTraP2, band interpolation and Boltzmann transport, 5 runs (8 atoms, 6 bands): from 7 s (120 irreducible k-points) to 40 s (2,016 irreducible k-points) on 4 vCPUs (AMD EPYC), summing to 75 s.", "Together these used 38 vCPU-minutes."]}}